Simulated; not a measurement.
{"formula": "NaCrSi2O6", "space_group": "C2/c", "property": "relaxed structure and ground state", "method": {"name": "PBE", "program": "dft", "in_general": "The crystal is relaxed with density functional theory in a plane-wave PAW code, using PBE, a GGA functional, with spin. DFT starts from a learned potential's guess (PET-MAD or PET-OMat) where that lies near the starting structure, and from the starting structure too where the guess goes far. A few collinear magnetic orders are tried wherever a moment survives, and the relaxation keeps the starting symmetry unless such an order lowers it. All this is at 0 K, for perfectly ordered crystals, without zero-point energy, spin–orbit coupling, a Hubbard U or long-range dispersion forces."}, "values": {"volume_Å3_per_atom": 10.84, "density_g_per_cm3": 3.48, "formation_energy_eV_per_atom": -2.449, "band_gap_eV": 2.11, "least_direct_gap_eV": 2.11, "magnetic_order": "antiferromagnetic", "net_spin_moment_μB_per_formula_unit": 0.0, "largest_atomic_spin_moment_μB": 2.36}, "structure": {"cell": {"a": 9.717, "b": 8.791, "c": 5.33, "beta": 107.72}, "sites": [["Na", "4e", 0, 0.2015, 0.25], ["Cr", "4e", 0, 0.5927, 0.25], ["Si", "8f", 0.2079, 0.0916, 0.768], ["O", "8f", 0.1137, 0.4202, 0.1363], ["O", "8f", 0.1387, 0.2586, 0.6984], ["O", "8f", 0.1475, 0.0078, 0.9908]], "relaxed_in": "PBE", "starting_structure": "a measured one from the Crystallography Open Database", "before_relaxation": {"space_group": "C2/c", "cell": {"a": 9.572, "b": 8.709, "c": 5.268, "beta": 107.5}, "sites": [["Na", "4e", 0, 0.2001, 0.25], ["Cr", "4e", 0, 0.5923, 0.25], ["Si", "8f", 0.2074, 0.0918, 0.7657], ["O", "8f", 0.1137, 0.4216, 0.1366], ["O", "8f", 0.1395, 0.2589, 0.6967], ["O", "8f", 0.1471, 0.0095, 0.9908]]}}, "measured": ["Measured at an unlisted temperature: a = 9.572 Å, b = 8.709 Å, c = 5.268 Å and β = 107.50° (Origlieri et al., American Mineralogist 88, 1025, 2003; COD 9003044). The relaxed volume is 3.5% larger. In the measured cell, the relaxed fractional coordinates put every atom within 0.02 Å of its measured place."], "notes_on_the_results": {"notes": ["Relaxed NaCrSi₂O₆: space group C2/c, 20 atoms in the primitive cell, 10.84 Å³ per atom, 3.48 g/cm³", "Neighbours: Na has 8 O (6 at 2.39 to 2.44 and 2 at 2.84 Å). Cr has 6 O (2 at 1.96, 2 at 2.02 and 2 at 2.07 Å) [CrO₆ octahedron, angles 81 to 96°]. Si has 4 O (1 at 1.61, 2 at 1.65 and 1 at 1.66 Å) [SiO₄ tetrahedron, angles 105 to 117°]. O1 has 1 Si at 1.65 Å, 2 Cr at 2.02 and 2.07 Å and 1 Na at 2.39 Å. O2 has 1 Si at 1.61 Å, 1 Cr at 1.96 Å (Si–O–Cr 146°) and 1 Na at 2.41 Å. O3 has 2 Si at 1.65 and 1.66 Å (140° apart) and 2 Na at 2.44 and 2.84 Å. The shortest Na–Si distance is 3.04 Å, Si–Si 3.11 Å, Cr–Cr 3.12 Å, Cr–Si 3.20 Å and Na–Cr 3.22 Å.", "Formation energy: −2.449 eV per atom, from bcc Na (space group Im-3m), antiferromagnetic bcc Cr (space group Im-3m), Si (space group Fd-3m) and O₂ molecules.", "Magnetism: antiferromagnetic, with no net moment. Spins are opposed in all of the Cr–Cr pairs at 3.12 Å. The spins form alternating (001) layers, 2.5 Å apart. The moments within atomic spheres, whose radii are about 0.4 of each atom's shortest bond and so grow with it, are Cr ±2.36 μB.", "This is the lowest state found from 11 collinear starts. On the structure relaxed from parallel spins, rougher runs with fewer k-points give the states these energies in meV per Cr, by the share of Cr–Cr pairs that are opposed: this order (all at 3.13 Å and all at 5.51 Å), −1.2; all at 3.13 Å and half at 5.51 Å, −0.6; half at 3.13 Å and half at 5.51 Å, −0.6; all at 3.13 Å and none at 5.51 Å, −0.3; parallel, 0. With each relaxed and with the full k-points, this state lies 1.8 meV per Cr below parallel spins. The list leaves out further states, from −0.1 up.", "Band gap (PBE): 2.11 eV, direct, at the zone-boundary point k = (0, 0, 0.5). Here k is in the reciprocal axes of the conventional cell."]}, "run_times": {"this_calculation": ["PBE single point, 9 runs: from 4 s (20 atoms, 30 k-points, light settings) to 31 s (40 atoms, 16 k-points, spin-polarised, light settings) on 4 vCPUs, summing to 2.6 min.", "PBE single point, 8 runs (spin-polarised): from 4 s to 12 s (both of those: 40 atoms, 16 k-points, light settings) on 16 vCPUs, summing to 63 s.", "PBE relaxation, 2 runs (20 atoms, 45 k-points, spin-polarised): 6 s (7 steps) and 7 s (5 steps) on 16 vCPUs (AMD EPYC).", "PBE single point with band energies, 2 runs (20 atoms, 175 k-points, spin-polarised): 15 s (bands at 34 k-points) and 21 s (bands at 106 k-points) on 16 vCPUs (AMD EPYC).", "Together these used 40 vCPU-minutes."]}}